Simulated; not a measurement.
{"material": "amorphous Si₃₃Te₆₇", "nominal_atomic_percent": {"Si": 33.0, "Te": 67.0}, "how_its_cells_were_made": "A learned potential (a NEP) cooled 6 melts of about 100 atoms (starting temperature 1200 K) at 0.7 K/ps, under 0.3 GPa, and another, PET-MAD, annealed them. VASP, in r²SCAN+rVV10 without spin, then relaxed each glass's atoms and volume at 0 K. The melts were cooled under a load, which was chosen to bring six trial glasses near their measured densities. So fast a quench leaves more disorder than a real glass has, and the composition may really crystallise or unmix.", "cells": 6, "density": {"method": "The volume that VASP's r²SCAN+rVV10 gave after the learned potential's quench.", "known_error": "It was about 4% under the measured density in 32 chalcogenide glasses and films.", "g_per_cm3": 4.34}, "thermal_conductivity": {"method": "Calculated by the harmonic theory of Allen and Feldman, in r²SCAN+rVV10 without spin, by our plane-wave PAW DFT code. That relaxed each cell's atoms again at its volume, to 0.003 eV/Å, and found its force constants by perturbation theory, at 300 eV and Γ. They were interpolated to 4×4×4 wavevectors, with the long-ranged forces of the Born charges. A mode's diffusivity sums its couplings to the others by the heat flux, and we gave that sum's delta function a Gaussian's standard deviation of 0.34 meV, which is four spacings of the lower half of the modes. The modes have Bose–Einstein statistics, and the structure is frozen at every temperature. Anharmonicity, the long free paths of sound waves, any electrons' heat and a film's interfaces are left out.", "known_error": "It usually reads low, and it failed its check on changes. For about 35 chalcogenide glasses and films at room temperature, it gave a median of about 0.75 of the measured value, and 0.6 to 1.15 for eight in ten. Most bulk selenides read about 0.7, as did Ge₂Sb₂Te₅, the best-measured film, while one laboratory's films and two Te-rich glasses mostly read high. It followed the changes among bulk Ge–Ga–Se glasses, but among like tellurides it did worse than assuming none. Other temperatures are unchecked, and many such glasses soften or crystallise below 600 K.", "numerical_tests": "In tests on about ten chalcogenide cells, another k-point moved the value at 300 K by up to 4%, and the recommended 500 eV by about 1% at most. Leaving out the Born charges' forces lowered it by 2 to 6%. VASP's force constants, with our own sum, gave 7% more in one cell. Twice the atoms moved GeSe₂'s by −1 ± 3%.", "at_300_k_w_per_m_k": 0.118, "its_standard_error_over_the_cells": 0.002, "by_cell_at_300_k_w_per_m_k": {"1": 0.119, "2": 0.114, "3": 0.114, "4": 0.125, "5": 0.115, "6": 0.119}, "thermal_diffusivity_at_300_k_mm2_per_s": 0.112, "by_temperature_w_per_m_k": {"100 K": 0.104, "150 K": 0.11, "200 K": 0.114, "250 K": 0.116, "300 K": 0.118, "400 K": 0.119, "500 K": 0.12, "600 K": 0.12}}, "minimum_thermal_conductivity": {"method": "Cahill and Pohl's formula, for comparison, with the speeds of sound from Voigt's averages of VASP's r²SCAN+rVV10 elastic constants. For those a learned potential proposed how the ions follow a strain.", "known_error": "It reads high. For about 35 chalcogenides, the value at 300 K was a median 1.3 times the measured one, and 1.1 to 2.1 for eight in ten. Such cells' Young's moduli average about 14% under the measured ones, so the speeds are probably a little low.", "longitudinal_and_transverse_speeds_km_per_s": [2.22, 1.21], "at_300_k_w_per_m_k": 0.23, "at_high_temperature_w_per_m_k": 0.24}, "thermodynamics": {"method": "Our harmonic sums over the same r²SCAN+rVV10 modes of our DFT code, at constant volume.", "known_error": "They weren't checked against measurements. They leave out anharmonicity, expansion, the glass transition and the configurational entropy.", "heat_capacity_j_per_g_k": {"100 K": 0.173, "150 K": 0.204, "200 K": 0.224, "250 K": 0.236, "300 K": 0.243, "400 K": 0.251, "500 K": 0.255, "600 K": 0.258}, "vibrational_entropy_at_300_k_j_per_k_and_mole_of_atoms": 41.2, "zero_point_energy_mev_per_atom": 31.0}, "vibrations": {"method": "Our sums over the same harmonic r²SCAN+rVV10 modes and Allen–Feldman diffusivities of our DFT code, with the cells pooled. A participation ratio is 1 where all atoms share a mode's energy equally.", "known_error": "They weren't checked against measurements. In four cells of various glasses, VASP's wavenumbers agreed within about 5 cm⁻¹ (root mean square). So small a cell describes the lowest band poorly, and overstates a localised mode's participation ratio.", "columns": ["per cent of the modes", "their mean diffusivity in mm²/s", "per cent of the conductivity at 300 K", "their mean participation ratio at Γ", "per cent of the infrared intensity at Γ, by the Born charges of every cell"], "by_wavenumber_per_cm": {"0 to 50": [19.7, 0.264, 50.4, 0.34, 1.2], "50 to 100": [29.3, 0.125, 35.2, 0.36, 4.5], "100 to 150": [14.0, 0.034, 4.4, 0.18, 4.1], "150 to 200": [4.5, 0.004, 0.2, 0.05, 1.9], "200 to 250": [2.7, 0.006, 0.1, 0.05, 5.7], "250 to 300": [2.3, 0.008, 0.2, 0.05, 9.8], "300 to 350": [11.2, 0.057, 5.1, 0.12, 51.2], "350 to 400": [12.2, 0.048, 4.4, 0.11, 18.6], "400 to 450": [1.7, 0.004, 0.1, 0.03, 1.8], "450 to 500": [2.6, 0.002, 0.0, 0.03, 1.3]}}, "dielectric_response": {"method": "Perturbation theory in r²SCAN+rVV10 by our DFT code, on one shifted k-point, with the ions' part from the harmonic modes at Γ. One soft mode can dominate that part in a cell, so these are medians over every cell.", "known_error": "These weren't checked against measurements, and defect levels in a quenched cell's gap can inflate them. In 99 chalcogenide cells the electronic constant was a median 6% above that of a method in VASP, and the static one 9%. In cells 2 and 3, the program warned that the k-points may be too few for this response.", "electronic_dielectric_constant": 8.47, "static_dielectric_constant": 11.4, "mean_born_charges_e": {"Si": 1.69, "Te": -0.83}}, "run_times": ["r²SCAN+rVV10 relaxation, perturbation theory with a field and Allen–Feldman sums in our DFT code, 6 runs (100 atoms): 2,295 to 3,358 s each on 16 vCPUs (AMD EPYC)."]}